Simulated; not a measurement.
{"formula": "LiRaVF6", "space_group": "C2", "property": "magnetocrystalline anisotropy and orbital moments", "method": {"name": "r²SCAN with spin–orbit coupling, in the projected form, by second variation", "program": "dft", "known_error": "Our tests hardly cover such a crystal, and so don't give its error. r²SCAN has no unique form for spins that can tilt. On 60 random magnets with small cells, in the DFT code but with older PAW data and coarser k-meshes, the spin–orbit part in its multicollinear form, which we trust less, differed from the projected form's by a median of 21%, and had the other sign for 6. In the projected form, second variation came within 10% of self-consistent runs for 56 of the 58 of those that had both."}, "notes": ["These values belong to the calculated collinear order, which may well not be the real one, and another order would have others.", "With so heavy an element, second variation can be a third off a self-consistent result.", "An element's sites are numbered as they come in the structure.", "The remaining notes are on the crystal's structure and ground state.", "The crystal's structure is within 0.1 Å of space group P312.", "Nearly all the compounds of Ra from which the hull is built are copies of like elements' compounds, so a missing competing phase is likelier than usual.", "In our tests on five chlorides and bromides, the gap in r²SCAN with a U was up to 1.5 eV too narrow. We have tested no fluoride, whose gap may be several eV too narrow.", "r²SCAN+U can choose the wrong magnetic order, or give one to a crystal that really has none.", "With a U, an order of the d orbitals can distort a crystal far more than it really does."], "caution": "Some of these results are doubtful; see the notes after them.", "values": {"anisotropy_constant_MJ_per_m3": 0.021, "anisotropy_energy_meV_per_magnetic_atom": 0.018, "easy_axis": "[−0.04 0 1]", "hard_axis": "[1 0 0.04]", "direction_is_clear_of_the_known_error": false, "spin_magnetisation_T": 0.17, "orbital_moments_μB": {"spins along [−0.04 0 1]": {"V": -0.039}, "spins along b": {"V": -0.037}}}, "structure": {"cell": {"a": 5.321, "b": 9.126, "c": 5.724, "beta": 90.62}, "sites": [["Li", "2a", 0, 0, 0], ["Ra", "2b", 0, 0.3313, 0.5], ["V", "2a", 0, 0.6647, 0], ["F", "4c", 0.1115, 0.8271, 0.1963], ["F", "4c", 0.1854, 0.5311, 0.1979], ["F", "4c", 0.201, 0.1443, 0.1954]], "relaxed_in": "r²SCAN+U (U = 1 eV on V)", "starting_structure": "a guess, made by putting other elements into another crystal's structure, with its cell estimated from like compounds, by learned potentials and a fit to DFT's volumes"}, "ground_state": {"method": "r²SCAN+U", "program": "dft", "energy_above_hull_meV_per_atom": 33, "magnetic_order": "ferromagnetic", "kind_of_order_is_decided_in_this_method": false}, "notes_on_the_results": {"notes": ["These values may be far off, even in sign, since it is an insulator whose V has 2 of one spin's d orbitals, and none of the other's, over 80% full.", "Spin–orbit coupling is added to the collinear state by second variation. In r²SCAN the spin moments within atomic spheres are V 1.53 μB. This calculation leaves out the U, so its moments and gap differ from the ground state's. Without spin–orbit coupling, and on a rough k-mesh, the gap is about 1.3 eV.", "The easiest direction comes out as [−0.04 0 1]. Spins along b cost 0.0181 meV per magnetic atom more, and along [1 0 0.04], the hardest, 0.1454. The barrier between the first two is K = 0.0209 MJ/m³, to within about 0.0014 from the k-points and their smearing. K is less than semilocal functionals usually miss by in an insulator, so which direction is easier isn't settled.", "In meV per magnetic atom, the energy along b less that along [−0.04 0 1] is made of +0.0194 from spin–orbit coupling in second variation and −0.0013 from the dipolar fields between the atoms (without a sample's shape). Half the change in each element's spin–orbit energy is Li +0.0000, Ra +0.0000, V +0.0201, F −0.0008. That splits what two elements cause together equally between them, and would add up to the first part if second order were exact.", "Orbital moments are means over a site's atoms, projected on orthogonalised (Löwdin) atomic orbitals, in second variation, and positive where parallel to the atom's spin.", "The anisotropy field 2|K|/M would be 0.313 T and the hardness 0.97, but no field, magnetic hardness or energy product is given as a value, since K's sign isn't settled.", "The dipolar part is summed over the spin density of the run without spin–orbit coupling. It leaves out each atom's field on itself, taking an atom to be all the points that lie nearest to it. With touching spheres as the atoms, it would be −0.0005 meV per magnetic atom, in place of −0.0013.", "In its projected form, r²SCAN sees the spin density only along the direction that is being tested, so a tilt of the spins away from that direction has no exchange field.", "The finest k-mesh has 504 points, with a smearing of 0.05 eV. The directions are compared by their free energies at that smearing. The PAW data and the cutoff, of 627 eV, are the defaults of the DFT code.", "The anisotropy is for 0 K, and includes the dipolar energy. We haven't tested the orbital moments against measurements. The anisotropy belongs to the distorted crystal, and can be quite different in space group P312, with which the relaxation began.", "The remaining notes are on the crystal's structure and ground state.", "The crystal's relaxation began in space group P312 with 9 atoms in the primitive cell, and didn't keep that symmetry.", "The magnetic order is undecided, since the lowest states are too close to rank with confidence."]}, "run_times": {"this_property": ["r²SCAN single point (9 atoms, 63 k-points, spin-polarised): 30 s on 4 vCPUs (Intel Xeon).", "NumPy and SciPy, dipolar sum over the spin density: 7 s on 4 vCPUs (Intel Xeon).", "r²SCAN single point with force-theorem magnetic anisotropy, continued from the converged state (9 atoms, 63 k-points, 504-point k-mesh for the non-self-consistent bands, spin-polarised): 2.7 min on 4 vCPUs (Intel Xeon).", "Together these used 13 vCPU-minutes."]}}